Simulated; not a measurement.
{"formula": "Pd7GaAs2", "space_group": "I4/mmm", "property": "Bader charges", "method": {"name": "r²SCAN, with Bader's analysis of the density", "program": "our DFT code", "known_error": "In our tests on over 100 crystals, our DFT code's and VASP's mean charges of an element differed by 0.01 e in the median, and by about 0.3 e at most, in perchlorates, where our DFT code's match a calculation with all the electrons."}, "notes": ["Sites are numbered by element in the order of the structure's list, and are given only where an element's atoms differ by 0.05 e or more.", "A Bader charge is not an oxidation state: in a salt it's usually smaller, and in an alloy it also counts how the atoms share the space.", "Our own script averages the atoms' charges, and gives any maximum of the density on a bond between two like atoms of a non-metal or metalloid to those atoms.", "Electrons between the atoms, as in an electride, count as an atom's unless the density has a maximum there."], "values": {"mean_charges_e": {"Pd": -0.14, "Ga": 0.68, "As": 0.14}, "charges_of_unlike_sites_e": {"Pd1": -0.25, "Pd2": -0.03, "Pd3": -0.16}, "mean_basin_volumes_Å3": {"Pd": 16.6, "Ga": 12.3, "As": 14.9}}, "structure": {"cell": {"a": 3.966, "c": 20.183}, "sites": [["Pd", "2a", 0, 0, 0], ["Pd", "4d", 0, 0.5, 0.25], ["Pd", "8g", 0, 0.5, 0.0949], ["Ga", "2b", 0, 0, 0.5], ["As", "4e", 0, 0, 0.1698]], "relaxed_in": "r²SCAN", "starting_structure": "a calculated one from the Alexandria database"}, "ground_state": {"method": "r²SCAN", "program": "our DFT code", "energy_above_hull_meV_per_atom": 31, "magnetic_order": "none"}, "run_times": {"this_property": ["Our DFT code, r²SCAN single point with Bader charges (10 atoms, 675 k-points): 28 s on 4 vCPUs (AMD EPYC)."]}}